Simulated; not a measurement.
{"formula": "CsPaS3", "space_group": "Pm-3m", "property": "effective masses", "method": {"name": "r²SCAN+rVV10 without spin–orbit coupling or phonons, as the bare bands' conductivity masses, averaged over each edge's carriers at 300 K", "program": "The DFT code and BoltzTraP2 26.3.1"}, "notes": ["The distance to the next band is the least at one k-point, among the states within 0.1 eV of the edge.", "In reality an actinide's 5f bands are much changed by spin–orbit coupling and by correlation, which are left out, so the figures for any edge that is made of them are only a rough guide.", "The remaining notes are on the crystal's structure and ground state.", "Few compounds of Pa have been made, so a missing competing phase is likelier than usual.", "The gap in r²SCAN+rVV10 is typically 20 to 30% too narrow, by our tests.", "With spin–orbit coupling a gap in r²SCAN+rVV10 is usually too narrow, so it needn't be nearer the real one than the gap without."], "caution": "Some of these results are doubtful; see the notes after them.", "structure": {"cell": {"a": 5.267}, "sites": [["Cs", "1a", 0, 0, 0], ["Pa", "1b", 0.5, 0.5, 0.5], ["S", "3c", 0, 0.5, 0.5]], "relaxed_in": "r²SCAN+rVV10", "starting_structure": "a calculated one from the Alexandria database"}, "values": {"electron_mass_mₑ": 3.9, "electron_density_of_states_mass_mₑ": 7.4, "effective_density_of_conduction_states_at_300_K_per_cm3": 5.1e+20, "conduction_bottom_at": "R", "distance_to_the_next_conduction_band_eV": 0.0, "hole_mass_mₑ": 0.65, "hole_density_of_states_mass_mₑ": 3.2, "effective_density_of_valence_states_at_300_K_per_cm3": 1.4e+20, "valence_top_at": "R", "distance_to_the_next_valence_band_eV": 0.0}, "ground_state": {"method": "r²SCAN+rVV10", "program": "dft", "energy_above_hull_meV_per_atom": 0, "magnetic_order": "none"}, "notes_on_the_results": {"notes": ["Three bands meet at the conduction bottom, to within 5 meV.", "Three bands meet at the valence top, to within 5 meV.", "A check of the slopes at some points suggests that the interpolation makes the electrons about 10% too heavy."], "on_the_method": {"known_error": "We have no test on bands as narrow as its electrons', whose masses depend strongly on the functional, and whose real carriers often hop as small polarons."}}, "run_times": {"this_property": ["r²SCAN+rVV10 single point with band energies, 3 runs (5 atoms, 54 k-points): from 4 s (bands at 28 k-points) to 6 s (bands at 125 k-points) on 4 vCPUs (AMD EPYC), summing to 15 s.", "r²SCAN+rVV10 single point with band energies, 3 runs (5 atoms, 54 k-points): from 5 s (bands at 230 k-points) to 12 s (bands at 320 k-points) on 16 vCPUs, summing to 22 s.", "BoltzTraP2, band interpolation and Boltzmann transport (5 atoms, 10 bands, 496 irreducible k-points): 27 s on 4 vCPUs (AMD EPYC).", "Together these used 8.7 vCPU-minutes."]}}